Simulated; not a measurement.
{"molecule": "Al(OiPr)3", "what": "The cross section and rate for the ionisation of triisopropoxoaluminium by electrons, with its polarisability, in the gas", "formula": "C9H21AlO3", "ligands": {"OiPr": "isopropoxo"}, "about": "Each species is calculated as one molecule in vacuum, in its lowest form found. Molecules are chosen to fill series, and some have never been made.", "series": ["The ions of M(OiPr)3, in the gas", "The ions of AlX3, in the gas", "The ions of AlH₃₋ₙ(OiPr)ₙ, in the gas", "The ions of AlMe₃₋ₙ(OiPr)ₙ, in the gas", "The ions of AlCl₃₋ₙ(OiPr)ₙ, in the gas", "The ions of Al(OiPr)ₙ, in the gas"], "method": {"structure": "The lowest form found of the neutral, a singlet, from starts that the learned potential OrbMol-v2 proposed. It was relaxed in ωB97X-D3(BJ), in PySCF.", "cross_section": "The binary-encounter-Bethe (BEB) model of Kim and Rudd (Phys. Rev. A 50, 3954), a formula with no fitted constant, on the binding and kinetic energies of Hartree–Fock orbitals from PySCF 2.15.1. Those are in def2-TZVP. The level with the largest share (94%) of the orbital that ωB97X-D3(BJ)'s ion lacks is moved to ωB97M-V's vertical ionisation energy, as is any that lies above that, and the others keep Hartree–Fock's energies, which are often too deep. The rates depend strongly on those levels, so they're rougher than the peak. It's the total over all the ions that a collision gives, but leaves out excitation followed by autoionisation. Orbitals of like energies are listed together. Atoms beyond Ne have that basis uncontracted, and SBKJC core potentials, after Huo and Kim (Chem. Phys. Lett. 319, 576). Ionisation from those cores is left out.", "on_G₀W₀'s_levels": "The same sum, on ωB97X-D3(BJ)'s orbitals in that basis, with their binding energies from PySCF's G₀W₀ (density-fitted, by analytic continuation), and with no level moved. Each estimates a band of the photoelectron spectrum, without spin–orbit coupling, though beyond about 20 eV a real band often breaks up into satellites. Levels that DFT puts deeper than 40 eV only keep DFT's energies, and are marked so. A level's make-up is Löwdin's, in the free atoms' orbitals.", "dipole_and_polarisability": "ωB97M-V without its VV10 term, in PySCF, with all electrons in x2c-TZVPPall and diffuse functions. The polarisability is the electronic part alone, from the dipole in small static fields."}, "checks_against_measurements": ["On 13 measured peak cross sections of main-group molecules (etchants, CO2 and halides of Si, Ga, Ge and Sn), BEB on Hartree–Fock's levels is off by a mean of 1.54 Å² (20.6%), and it misses the limits that were set beforehand (20% in values, 50% in their differences, and 85% of those with the right sign). Its mean signed error is -9.8%, and its largest is 3.71 Å². Its differences between related molecules are 38% off, and 10 of the 11 that are clearly not zero have the right sign. On those 13, BEB on G₀W₀'s levels is off by 22.7%, and misses the limits too. On 7 more (alcohols, oxides of nitrogen and C2H2), which are too few to judge, the two are off by 12.5% and 20.6%, or 16.1% and 19.5% with a rough value for SiMe4.", "The rates, and the cross sections away from the peak, aren't checked.", "On 240 measured photoelectron bands up to 20 eV, of 50 small closed-shell molecules with no metal (matched in order), G₀W₀ is off by a mean of 0.24 eV (1.6%) and at most 1.0 eV, which passes the limit of 3% that was set beforehand. On 58 measured first bands of closed shells, many with heavy atoms, G₀W₀ is off by a mean of 0.15 eV (1.3%) and at most 0.5 eV, which passes the limit of 3% that was set beforehand. Radicals' aren't checked.", "On 16 measured polarisabilities (of hydrides, halides, three metallocenes and OsO4), ωB97M-V is off by a mean of 0.31 Å³ (3.6%), which passes the limit of 6% that was set beforehand, as do its trends. It had no case like this one, so this counts as unchecked."], "vertical_ionisation_energy_eV": {"ωB97M-V": 9.91, "PBE0-D3(BJ)": 9.33, "r²SCAN-D4": 8.88, "B2GP-PLYP-D3(BJ)": 10.03}, "Hartree–Fock_orbitals_[binding_eV,kinetic_eV,electrons]": [[11.6, 52.8, 4, "moved to the ionisation energy"], [11.8, 46.0, 6], [12.0, 46.7, 2], [13.6, 34.0, 6], [13.9, 37.1, 6], [14.6, 27.1, 6], [14.7, 38.2, 4], [15.2, 32.6, 2], [16.1, 35.4, 6], [16.7, 36.5, 4], [17.2, 32.2, 2], [17.3, 38.7, 2], [17.7, 32.5, 4], [21.4, 39.8, 4], [21.9, 38.2, 2], [25.3, 35.0, 6], [28.0, 40.4, 6], [35.8, 68.0, 6], [305.7, 436.0, 18], [558.4, 794.4, 6]], "BEB_cross_section_Å²": {"10 eV": 0.0172, "12 eV": 0.453, "15 eV": 2.42, "20 eV": 8.67, "30 eV": 18.7, "50 eV": 27.7, "70 eV": 30.1, "100 eV": 29.8, "200 eV": 24.2, "500 eV": 14.4, "1000 eV": 8.78}, "its_peak": {"eV": 80, "Å²": 30.3}, "BEB_rate_coefficient_for_Maxwellian_electrons_m³_per_s": {"kT = 2 eV": {"value": 4e-16, "with_the_methods'_highest_and_lowest_ionisation_energies": [3.8e-16, 5.7e-16]}, "kT = 3 eV": {"value": 3.9e-15, "with_the_methods'_highest_and_lowest_ionisation_energies": [3.8e-15, 4.7e-15]}, "kT = 5 eV": {"value": 3e-14, "with_the_methods'_highest_and_lowest_ionisation_energies": [3e-14, 3.3e-14]}, "kT = 10 eV": {"value": 1.8e-13, "with_the_methods'_highest_and_lowest_ionisation_energies": [1.8e-13, 1.9e-13]}}, "on_G₀W₀'s_levels": {"G₀W₀_levels_[binding_eV,kinetic_eV,electrons,make-up]": [[10.2, 57.0, 4, "69% O 2p, 24% C 2p"], [10.7, 51.2, 6, "53% O 2p, 23% C 2p"], [10.8, 49.1, 2, "49% O 2p, 31% C 2p"], [12.8, 35.2, 10, "51% C 2p, 32% H 1s"], [13.0, 35.8, 2, "40% C 2p, 35% H 1s"], [13.6, 38.6, 4, "45% C 2p, 27% O 2p"], [13.8, 27.6, 6, "59% C 2p, 37% H 1s"], [14.2, 32.8, 2, "48% C 2p, 29% H 1s"], [14.8, 33.7, 6, "59% C 2p"], [15.5, 35.5, 4, "56% C 2p, 20% O 2p"], [15.8, 30.9, 2, "62% C 2p, 21% H 1s"], [16.0, 38.6, 2, "42% C 2p, 32% O 2p"], [16.3, 32.7, 4, "52% C 2p, 22% O 2p"], [19.3, 41.1, 4, "26% C 2s, 26% H 1s"], [19.7, 39.0, 2, "24% O 2p, 24% C 2s"], [22.4, 35.9, 6, "48% C 2s, 33% H 1s"], [24.4, 42.2, 6, "51% C 2s, 22% H 1s"], [30.2, 67.6, 6, "62% O 2s"], [279.7, 435.5, 18, "99% C 1s", "DFT's"], [522.1, 793.8, 6, "100% O 1s", "DFT's"]], "BEB_cross_section_Å²": {"12 eV": 0.737, "15 eV": 3.65, "20 eV": 11.2, "30 eV": 22.4, "50 eV": 31.9, "70 eV": 34.1, "100 eV": 33.5, "200 eV": 26.8, "500 eV": 15.9, "1000 eV": 9.63}, "its_peak": {"eV": 76, "Å²": 34.2}, "BEB_rate_coefficient_for_Maxwellian_electrons_m³_per_s": {"kT = 2 eV": 5.5e-16, "kT = 3 eV": 5.3e-15, "kT = 5 eV": 3.9e-14, "kT = 10 eV": 2.2e-13}, "agreement": "Its first level, at 10.25 eV, is 3% above ωB97M-V's vertical ionisation energy. Its peak is 13% above that on Hartree–Fock's levels, and its rate at kT = 3 eV is 35% above theirs."}, "in_ωB97M-V": {"dipole_moment_D": 0.01, "mean_polarisability_Å³": 21.6}, "atoms_in_ωB97X-D3(BJ)_Å": "Al 0.000 0.000 0.000; C 1.150 -3.156 -0.015; C 0.580 -2.465 -1.251; C 1.677 -1.934 -2.169; O -0.300 -1.417 -0.871; H 1.774 -4.020 -0.296; H 1.773 -2.452 0.560; H 0.334 -3.516 0.632; H -0.029 -3.195 -1.814; H 2.309 -1.211 -1.627; H 2.321 -2.751 -2.532; H 1.234 -1.430 -3.043; C 1.893 2.725 0.513; C 2.047 1.435 1.314; C 1.354 1.514 2.671; O 1.556 0.328 0.571; H 0.825 2.942 0.345; H 2.392 2.630 -0.464; H 2.339 3.579 1.047; H 3.124 1.247 1.478; H 0.277 1.713 2.536; H 1.472 0.565 3.217; H 1.779 2.323 3.287; C -2.762 1.045 -1.598; C -2.625 1.039 -0.078; C -3.307 -0.170 0.556; O -1.256 1.090 0.297; H -3.821 1.082 -1.901; H -2.313 0.132 -2.023; H -2.250 1.922 -2.025; H -3.093 1.957 0.322; H -4.386 -0.179 0.334; H -3.179 -0.152 1.650; H -2.866 -1.103 0.164", "run_times": ["ωB97X-D3(BJ) relaxations of a neutral species, with its vibrations, and its single points in four functionals and with spin–orbit coupling, and its ions at that structure, its Hartree–Fock orbitals and its dipole in small fields, in PySCF (34 atoms): 2,209 s on 16 vCPUs (AMD EPYC).", "ωB97X-D3(BJ) single points of a neutral and its cation, with the neutral's Hartree–Fock orbitals and G0W0 levels, in PySCF (34 atoms): 538 s on 16 vCPUs (Intel Xeon)."]}